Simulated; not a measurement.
{"formula": "Zr4Co3Si", "space_group": "Pm", "property": "electric field gradients and quadrupole couplings", "method": {"name": "r²SCAN", "program": "dft", "known_error": "In our tests on 74 crystals, none a known magnet or with a U, 83 quadrupole couplings lay typically 10% from the measured ones, but small ones can be far off, and in four salts with nearly degenerate d orbitals Fe's Mössbauer splittings were mostly 1.6 to 3 times too large."}, "notes": ["The gradients are for atoms at rest. Vzz is the tensor's principal value of largest size. A coupling is the size of eQVzz/h, for the isotope's tabulated quadrupole moment Q (Stone, IAEA, INDC(NDS)-0833, 2021). A site's number counts its element's sites in the structure's order.", "The gradients are those of the magnetic state, whose order, uneven filling of the orbitals or slight distortion can give a site a gradient or an asymmetry that the structure's symmetry forbids. Where it makes a site's atoms differ, the largest is given. An NQR line leaves out the hyperfine field of that order, which would split it.", "The remaining notes are on the crystal's structure and ground state.", "r²SCAN puts the magnetic metals Cr, Fe and Co too low in energy beside many of their compounds, so one that has been made can seem unstable, most of all where that element is among its competing phases.", "r²SCAN can give a metal moments that are too large, or that the real one lacks, and can choose the wrong order."], "caution": "Some of these results are doubtful; see the notes after them.", "structure": {"cell": {"a": 5.359, "b": 4.039, "c": 6.235, "beta": 89.18}, "sites": [["Zr", "1a", 0, 0, 0], ["Zr", "1a", 0.2412, 0, 0.5267], ["Zr", "1b", 0.4942, 0.5, 0.1652], ["Zr", "1b", 0.7087, 0.5, 0.6749], ["Co", "1a", 0.517, 0, 0.8998], ["Co", "1a", 0.7362, 0, 0.3772], ["Co", "1b", 0.2083, 0.5, 0.791], ["Si", "1b", -0.0029, 0.5, 0.305]], "relaxed_in": "r²SCAN", "starting_structure": "a calculated one from the Open Quantum Materials Database"}, "values": {"sites": {"Zr1": {"Vzz_1e21_V_per_m2": -4.68, "asymmetry": 0.0, "isotope": "91Zr", "quadrupole_coupling_size_MHz": 19.9, "highest_NQR_line_MHz": 5.97}, "Zr2": {"Vzz_1e21_V_per_m2": -5.15, "asymmetry": 0.42, "isotope": "91Zr", "quadrupole_coupling_size_MHz": 21.9, "highest_NQR_line_MHz": 6.37}, "Zr3": {"Vzz_1e21_V_per_m2": -4.05, "asymmetry": 0.67, "isotope": "91Zr", "quadrupole_coupling_size_MHz": 17.2, "highest_NQR_line_MHz": 4.82}, "Zr4": {"Vzz_1e21_V_per_m2": -3.65, "asymmetry": 0.28, "isotope": "91Zr", "quadrupole_coupling_size_MHz": 15.5, "highest_NQR_line_MHz": 4.59}, "Co1": {"Vzz_1e21_V_per_m2": 5.74, "asymmetry": 0.81, "Vzz_axis": "at 53° to its shortest bond (to Zr)", "isotope": "59Co", "quadrupole_coupling_size_MHz": 58.2, "highest_NQR_line_MHz": 11.6}, "Co2": {"Vzz_1e21_V_per_m2": 6.19, "asymmetry": 0.07, "Vzz_axis": "at 84° to its shortest bond (to Si)", "isotope": "59Co", "quadrupole_coupling_size_MHz": 62.9, "highest_NQR_line_MHz": 13.5}, "Co3": {"Vzz_1e21_V_per_m2": 7.29, "asymmetry": 0.47, "Vzz_axis": "at 52° to its shortest bond (to Zr)", "isotope": "59Co", "quadrupole_coupling_size_MHz": 74.0, "highest_NQR_line_MHz": 15.5}, "Si": {"Vzz_1e21_V_per_m2": 2.59, "asymmetry": 0.35}}}, "ground_state": {"method": "r²SCAN", "program": "dft", "energy_above_hull_meV_per_atom": 136, "magnetic_order": "ferrimagnetic", "kind_of_order_is_decided_in_this_method": false}, "notes_on_the_results": {"notes": ["By Löwdin's projections, Co1's d orbitals hold 7.88 electrons, and dxy + dx²−y² − (dxz + dyz)/2 − dz² is +0.01, with z along the axis of Vzz; Co2's d orbitals hold 7.86 electrons, and dxy + dx²−y² − (dxz + dyz)/2 − dz² is +0.05, with z along the axis of Vzz; Co3's d orbitals hold 7.86 electrons, and dxy + dx²−y² − (dxz + dyz)/2 − dz² is +0.03, with z along the axis of Vzz. These counts move charge from anions to cations, so they compare only between sites with like neighbours, and to about 0.03 electron. A positive imbalance makes Vzz more positive, but uneven p orbitals, which aren't counted, often outweigh it.", "At Zr1, Zr2, Zr3, Zr4 and Si, a coarser mesh of k-points may change the gradient by up to a quarter, or by 0.04 × 10²¹ V/m² where it is small.", "Where the asymmetry is near 1, Vzz's sign and axis say little.", "The remaining notes are on the crystal's structure and ground state.", "The magnetic order is undecided, since the lowest states are too close to rank with confidence."]}, "run_times": {"this_property": ["r²SCAN single point with electric field gradients, 2 runs (8 atoms, spin-polarised): 3.7 min (1,320 k-points) and 5.5 min (2,912 k-points) on 16 vCPUs (AMD EPYC).", "r²SCAN single point (8 atoms, 648 k-points, spin-polarised): 3.0 min on 16 vCPUs (Intel Xeon).", "Together these used 3.2 vCPU-hours."]}}